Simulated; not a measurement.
{"formula": "Ni5PdBr12", "space_group": "C2/m", "property": "Bader charges", "method": {"name": "r²SCAN+U+rVV10 (U = 2.4 eV on Ni), with Bader's analysis of the density", "program": "our DFT code", "known_error": "In our tests on over 100 crystals, our DFT code's and VASP's mean charges of an element differed by 0.01 e in the median, and by about 0.3 e at most, in perchlorates, where our DFT code's match a calculation with all the electrons."}, "notes": ["Sites are numbered by element in the order of the structure's list, and are given only where an element's atoms differ by 0.05 e or more.", "A Bader charge is not an oxidation state: in a salt it's usually smaller, and in an alloy it also counts how the atoms share the space.", "Our own script averages the atoms' charges, and gives any maximum of the density on a bond between two like atoms of a non-metal or metalloid to those atoms.", "The remaining notes are on the crystal's structure and ground state.", "r²SCAN+U+rVV10 can choose the wrong magnetic order, or give one to a crystal that really has none."], "caution": "The crystal's structure or ground state is in some doubt; see the notes after the results.", "values": {"mean_charges_e": {"Ni": 1.01, "Pd": 0.64, "Br": -0.47}, "charges_of_unlike_sites_e": {"Br1": -0.44, "Br2": -0.51, "Br3": -0.5, "Br4": -0.44}, "mean_basin_volumes_Å3": {"Ni": 11.1, "Pd": 16.2, "Br": 30.0}}, "structure": {"cell": {"a": 6.384, "b": 11.057, "c": 12.404, "beta": 99.88}, "sites": [["Ni", "2a", 0, 0, 0], ["Ni", "4g", 0, 0.3334, 0], ["Ni", "4h", 0, 0.1667, 0.5], ["Pd", "2d", 0, 0.5, 0.5], ["Br", "4i", 0.1963, 0, 0.6192], ["Br", "4i", 0.3722, 0, 0.1166], ["Br", "8j", 0.1279, 0.1666, 0.8838], ["Br", "8j", 0.2115, 0.3283, 0.6192]], "relaxed_in": "r²SCAN+U+rVV10 (U = 2.4 eV on Ni)", "starting_structure": "a calculated one from the Alexandria database"}, "ground_state": {"method": "r²SCAN+U+rVV10", "program": "our DFT code", "energy_above_hull_meV_per_atom": 12, "magnetic_order": "ferrimagnetic"}, "notes_on_the_results": {"notes": ["The remaining notes are on the crystal's structure and ground state.", "The crystal has moments on Pd, which has no U, and in our tests on such compounds the gap in r²SCAN+U+rVV10 was typically a third of HSE06's."]}, "run_times": {"this_property": ["Our DFT code, r²SCAN+U+rVV10 single point with Bader charges (18 atoms, 96 k-points, spin-polarised): 2.0 min on 16 vCPUs (Intel Xeon)."]}}